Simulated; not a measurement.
{"formula": "Rb2SiS3", "space_group": "C2/m", "property": "orbital make-up of the electronic states", "method": {"name": "r²SCAN+rVV10, with Löwdin's projections of the states", "program": "our DFT code", "known_error": "In our tests on 61 crystals, our DFT code and VASP agreed within 0.05 eV on a centre and 1 point on a share nine times in ten, but another choice of orbitals often changes a share by 10 to 60% of itself, and typically moves a centre by 0.1 eV, or by 0.3 for an early metal's d and 0.7 for a metal's p."}, "notes": ["Our DFT code projects the states on free atoms' orbitals, made orthogonal by Löwdin's method, and our own script averages over energy, so counts and shares are approximate.", "A shell's centre is the mean energy of the middle 80% of its filled states, over all its element's atoms, and its marks are the means around their 10% and 90% points. Its count includes its share of the bonds, so a formally empty shell has one too.", "Energies are from the valence-band top, and states are counted down to −17 eV. A shell may have gaps between its marks, so its centre is a mean and needn't be a level. Weight in a distant band can pull a mark far out, and the centre too.", "The shares of the highest filled and the lowest empty state are means over any states that are degenerate with them. Those within 0.3 eV can differ, since a flatter band nearby can outweigh that state.", "These states are calculated without spin–orbit coupling, which would split Rb 4p.", "The remaining notes are on the crystal's structure and ground state.", "The gap in r²SCAN+rVV10 is typically 20 to 30% too narrow, by our tests."], "caution": "Some of these results are doubtful; see the notes after them.", "values": {"filled_shells": {"Rb 4p": {"electrons_per_atom": 6.0, "centre_eV": -9.96, "lower_mark_eV": -10.1, "upper_mark_eV": -9.8}, "Si 3p": {"electrons_per_atom": 2.2, "centre_eV": null, "lower_mark_eV": null, "upper_mark_eV": -2.4}, "S 3p": {"electrons_per_atom": 4.9, "centre_eV": -1.66, "lower_mark_eV": -4.8, "upper_mark_eV": -0.2}}, "shares_within_0.3_eV_of_the_valence_band_top_percent": {"S 3p": 97, "the rest": 3}, "shares_within_0.3_eV_of_the_conduction_band_bottom_percent": {"S 3p": 26, "Si 3p": 17, "the rest": 57}, "shares_of_the_highest_filled_state_percent": {"S 3p": 99, "the rest": 1}, "shares_of_the_lowest_empty_state_percent": {"S 3p": 22, "Si 3p": 18, "the rest": 60}}, "structure": {"cell": {"a": 13.145, "b": 6.821, "c": 9.48, "beta": 124.97}, "sites": [["Rb", "4i", 0.0809, 0, 0.3615], ["Rb", "4i", 0.303, 0, 0.1868], ["Si", "4i", 0.3844, 0, 0.8207], ["S", "4g", 0, 0.2627, 0], ["S", "4i", 0.2106, 0, 0.7773], ["S", "4i", 0.389, 0, 0.6059]], "relaxed_in": "r²SCAN+rVV10", "starting_structure": "a measured one from the Crystallography Open Database"}, "ground_state": {"method": "r²SCAN+rVV10", "program": "our DFT code", "energy_above_hull_meV_per_atom": 0, "magnetic_order": "none"}, "notes_on_the_results": {"notes": ["Part of Si 3p lies far down, among the s bands, which pull its lower mark down to −12.4 eV, and can pull its centre too, which comes out at −6.30 eV, so neither is given as a value.", "The highest energy at which Rb 4p holds most of the states is −9.72 eV, and the next band begins 3.20 eV above that.", "The rest of the states lies in shells that aren't named, such as most elements' outer s, or in no orbital, as between the atoms. At the conduction-band bottom it is so large that the named shells are a poor description. Most metals' empty p shells aren't projected on, so their neighbours' counts and shares take in part of that weight."]}, "run_times": {"this_property": ["Our DFT code, r²SCAN+rVV10 single point with density of states (12 atoms, 5×5×5 k-mesh, 10×10×10 k-mesh for the density of states): 35 s on 16 vCPUs (AMD EPYC)."]}}